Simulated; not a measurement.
{"formula": "CaF2", "space_group": "Fm-3m", "property": "point defect", "of": {"defect": "Na on Ca's site"}, "method": {"name": "HSE06 supercell at one k-point, with the atoms relaxed from where r²SCAN left them after a search in PBEsol, and corrected for its size, with r²SCAN's changes of energy in a larger supercell of 117 atoms", "program": "VASP 6.6.1, with our DFT code for the band gap and the permittivities, and pydefect 0.10.1 for the correction", "known_error": "Only two deep acceptors' levels were checked, which were 0.06 and 0.13 eV deeper than measured; it binds localised holes less deeply than our study in r²SCAN, by up to 2 eV in the widest gaps; those tests had no larger supercell and no relaxation in the hybrid."}, "notes": ["This Na has no valence electron left to give once the defect's charge is −1, so at +1 the further holes are on the host's atoms, some of which may have formed a new bond. Only the nearest neighbours are listed, so longer bonds may be left out.", "The remaining notes are on the crystal's structure and ground state.", "The gap of a halide in r²SCAN is typically 25 to 35% too narrow, by our tests."], "caution": "Some of these results are doubtful; see the notes after them.", "structure": {"cell": {"a": 5.44}, "sites": [["Ca", "4a", 0, 0, 0], ["F", "8c", 0.25, 0.25, 0.25]], "relaxed_in": "r²SCAN", "starting_structure": "a measured one from the Crystallography Open Database"}, "values": {"host_band_gap_eV": 9.45, "stable_charges": [2, 1, 0, -1], "further_charges_may_be_stable": true, "transition_levels": [{"charges": "+2/+1", "above_valence_band_eV": 0.15, "below_conduction_band_eV": 9.3}, {"charges": "+1/0", "above_valence_band_eV": 0.26, "below_conduction_band_eV": 9.19}, {"charges": "0/-1", "above_valence_band_eV": 1.22, "below_conduction_band_eV": 8.23}], "capture_of_a_carrier": {"charge_before": 0, "captures": "electron", "zero_phonon_line_eV": 8.23, "relaxation_energy_eV": 3.4, "mean_phonon_energy_meV": 55, "huang_rhys_factor": 61.6, "classical_barrier_to_nonradiative_capture_eV": 1.72, "emission_peak_if_radiative_eV": 4.83, "emission_width_at_300_K_eV": 1.15}}, "ground_state": {"method": "r²SCAN", "program": "our DFT code", "energy_above_hull_meV_per_atom": 0, "magnetic_order": "none"}, "notes_on_the_results": {"notes": ["Charges from +3 to −1 were calculated, in a supercell of 60 atoms whose images lie 10.2 Å apart. There, at one mean-value k-point, away from Γ, VASP relaxed 14 defect structures with PBEsol, and then, with r²SCAN, the best at each charge that the defect held. A relaxation stops, often at its first step in the second functional, once it is predicted to gain under 4 meV more in the first or 8 meV in the second, and that gain is counted. One that runs out of steps may have up to 50 meV left. The size correction (after Kumagai and Oba) uses a static permittivity of 7.2.", "VASP then relaxed the perfect cell and five of the defect's structures in HSE06, on the same lattice. The perfect cell's atoms hardly moved. The valence-band top is the perfect cell's highest level, moved by r²SCAN's step from its k-point to the true top, and the gap of 9.4 eV is HSE06's by our DFT code.", "With r²SCAN, VASP also relaxed the states that are stable or nearly so in a larger supercell, of 117 atoms whose images lie 12.8 Å apart, and corrected them likewise. That changed their energies by +0.02 eV at 0 and +0.04 eV at −1. HSE06 wasn't run in that cell, and its energies at those charges are given the same changes.", "As the Fermi level rises through the gap, the defect's charge goes from +2 to +1, then 0, then −1. (+2/+1) lies 0.15 eV above the valence-band top and 9.30 eV below the conduction-band bottom. (+1/0) lies 0.26 eV above the valence-band top and 9.19 eV below the conduction-band bottom. (0/−1) lies 1.22 eV above the valence-band top and 8.23 eV below the conduction-band bottom.", "Counting from the valence-band top, the study from r²SCAN's energies, in the same gap, has (0/−1) at 2.61 eV. That study's energy at a charge of 0 isn't plain r²SCAN's, whose self-interaction tends to spread a carrier. The trapped hole's energy is taken from its orbital, as calculated in the same structure without that carrier.", "At a charge of −1, it has 8 F at 2.44 Å, where Ca had 8 F at 2.36 Å. At a charge of 0, with one unpaired electron and 97% of the atoms' spin on two F, it has 8 F at 2.27 to 2.45 Å, where Ca had 8 F at 2.36 Å, and lies 0.3 Å off the site. At a charge of +1, it has 7 F at 2.16 to 2.50 Å, where Ca had 8 F at 2.36 Å, and lies 0.5 Å off the site, and one F atom has moved 1.4 Å off its site. At a charge of +2, with one unpaired electron and 97% of the atoms' spin on two F, it has 7 F at 2.12 to 2.42 Å, where Ca had 8 F at 2.36 Å, and one F atom has moved 1.5 Å off its site.", "The defect's own relaxation in HSE06 gained 0.71 eV at +2, 0.94 eV at +1, 0.02 eV at 0 and 0.00 eV at −1. With self-interaction taken out, the study in r²SCAN traps a hole 2.61 eV from the valence-band top, at a charge of 0. Methods can differ by half an eV or more on such a carrier, even on one structure.", "At a charge of 0 the defect can capture an electron from the conduction-band bottom, which frees 8.23 eV. The atoms then move, by 4.2 amu^½ Å in mass-weighted distance, and give 3.40 eV to phonons, so the emission peaks at 4.83 eV. Of that relaxation, 0.69 eV is the correction for the cell's size, mostly for the ions' polarisation beyond it. The motion and its forces are only those within the cell. By the forces that set off that motion, the phonons' mean energy is 55 meV, and so the Huang–Rhys factor is 62. That makes the band 1.02 eV wide at half its height in the cold, and 1.15 eV at 300 K. The two states' parabolas cross 1.7 eV up, which is the classical barrier to capture without light. Any error in HSE06's gap passes into these energies. Stiff modes rule the phonons' mean energy, so the Huang–Rhys factor is a lower bound. In our one test, HSE06 put the emission of C in GaN 0.6 eV too low.", "That near the valence-band top, and at so high a charge, (+2/+1) may not lie in the gap at all, given the error of the correction for the cell's size.", "No starting structure put a second hole into the first one's distortion, so a state with two may lie lower than any here, which would deepen its level or add one.", "The charge +1 is stable by only 0.06 eV, which is within this method's error, so it may not be stable at all. In the study in r²SCAN, the last hole at a charge of +1 is bound hardly more deeply, if at all, than one that traps itself in the perfect crystal, which gains 1.76 eV with its self-interaction avoided. So it may belong or pass to the host, and that charge may not be stable. HSE06 often makes so wide a gap too narrow, by a few tenths of an eV or, in the widest, by over 2 eV, so levels may lie further from one edge or both than is given, and one just inside the true gap may be missed.", "The remaining notes are on the crystal's structure and ground state.", "Only estimates put some other structures of this formula higher, so one may still be lower. They rest partly on a stored DFT result in our DFT code's r²SCAN+rVV10, shifted by a fit to the scale of our DFT code's r²SCAN, and partly on a structure that a learned potential relaxed, and DFT didn't."]}, "run_times": {"this_property": ["Our DFT code, r²SCAN single point (3 atoms, 6×6×6 k-mesh): 3 s on 4 vCPUs (AMD EPYC).", "Our DFT code, HSE06 single point with band energies (3 atoms, 5×5×5 k-mesh, bands at 3 k-points): 5 s on 16 vCPUs (AMD EPYC).", "Our DFT code, r²SCAN single point with band energies (3 atoms, 432 k-points, bands at 4 k-points): 3 s on 4 vCPUs (AMD EPYC).", "Our DFT code, r²SCAN DFPT Γ-point phonons, permittivity and Born charges with their ground state (3 atoms, 6×6×6 k-mesh, 6×6×6 k-mesh for the density and further k-points of its own for the field's response): 6 s on 4 vCPUs (AMD EPYC).", "pydefect, finite-size charge corrections, 27 runs: 2 to 4 s each on 4 vCPUs, summing to 60 s.", "Its runs, timed or not, include those on the perfect crystal, and the semilocal search for the defect's structures."]}}